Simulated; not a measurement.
{"formula": "Mn3CP", "space_group": "Cmcm", "property": "electric field gradients and quadrupole couplings", "method": {"name": "r²SCAN", "program": "dft", "known_error": "In our tests on 74 crystals, none a known magnet or with a U, 83 quadrupole couplings lay typically 10% from the measured ones, but small ones can be far off, and in four salts with nearly degenerate d orbitals Fe's Mössbauer splittings were mostly 1.6 to 3 times too large."}, "notes": ["The gradients are for atoms at rest. Vzz is the tensor's principal value of largest size. A coupling is the size of eQVzz/h, for the isotope's tabulated quadrupole moment Q (Stone, IAEA, INDC(NDS)-0833, 2021). A site's number counts its element's sites in the structure's order.", "The gradients are those of the magnetic state, whose order, uneven filling of the orbitals or slight distortion can give a site a gradient or an asymmetry that the structure's symmetry forbids. Where it makes a site's atoms differ, the largest is given. An NQR line leaves out the hyperfine field of that order, which would split it.", "The remaining notes are on the crystal's structure and ground state.", "r²SCAN can give a metal moments that are too large, or that the real one lacks, and can choose the wrong order."], "caution": "Some of these results are doubtful; see the notes after them.", "values": {"sites": {"Mn1": {"Vzz_1e21_V_per_m2": -7.33, "asymmetry": 0.0, "Vzz_axis": "along c", "isotope": "55Mn", "quadrupole_coupling_size_MHz": 58.5, "highest_NQR_line_MHz": 17.5}, "Mn2": {"Vzz_1e21_V_per_m2": -1.32, "asymmetry": 1.0, "isotope": "55Mn", "quadrupole_coupling_size_MHz": 10.5, "highest_NQR_line_MHz": 2.79}, "C": {"Vzz_1e21_V_per_m2": -1.32, "asymmetry": 0.7}, "P": {"Vzz_1e21_V_per_m2": -0.21, "asymmetry": 0.11}}}, "structure": {"cell": {"a": 3.062, "b": 9.902, "c": 7.249}, "sites": [["Mn", "4c", 0, 0.0635, 0.25], ["Mn", "8f", 0, 0.3696, 0.0574], ["C", "4a", 0, 0, 0], ["P", "4c", 0, 0.7409, 0.25]], "relaxed_in": "r²SCAN", "starting_structure": "a calculated one from the Alexandria database"}, "ground_state": {"method": "r²SCAN", "program": "dft", "energy_above_hull_meV_per_atom": 48, "magnetic_order": "antiferromagnetic"}, "notes_on_the_results": {"notes": ["By Löwdin's projections, Mn1's d orbitals hold 5.82 electrons, and dxy + dx²−y² − (dxz + dyz)/2 − dz² is +0.09, with z along the axis of Vzz; Mn2's d orbitals hold 5.77 electrons, and dxy + dx²−y² − (dxz + dyz)/2 − dz² is −0.19, with z along the axis of Vzz. These counts move charge from anions to cations, so they compare only between sites with like neighbours, and to about 0.03 electron. A positive imbalance makes Vzz more positive, but uneven p orbitals, which aren't counted, often outweigh it.", "At C and P, a coarser mesh of k-points may change the gradient by up to a quarter, or by 0.04 × 10²¹ V/m² where it is small.", "Where the asymmetry is near 1, Vzz's sign and axis say little.", "The remaining notes are on the crystal's structure and ground state.", "Against the structure on which the magnetic orders were first compared, the lowest one's relaxation strains the crystal by up to 1.4% and shifts atoms by up to 0.06 Å."]}, "run_times": {"this_property": ["r²SCAN single point with electric field gradients, 2 runs (10 atoms, spin-polarised): 2.0 min (1,800 k-points) and 3.0 min (3,456 k-points) on 16 vCPUs (AMD EPYC).", "r²SCAN single point (10 atoms, 864 k-points, spin-polarised): 66 s on 16 vCPUs (AMD EPYC).", "Together these used 98 vCPU-minutes."]}}